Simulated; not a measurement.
{"material": "amorphous SiO₂/largely crystalline HfO₂ with an oxide layer of 50% Gd and 50% Ta", "family": "dipole layers between amorphous silica and largely crystalline hafnia", "design": {"dopant": "Gd", "codopant": "Ta", "share": 50}, "added_cations_1e14_per_cm2": {"Gd": 3.63, "Ta": 3.63}, "method": "Learned potentials made this structure. NEP89 quenched the two films, and PET-MAD relaxed them, and then, with every mass set to 25 u, melted the middle of the stack at 5000 K, held it at 3200 K for 4.5 ps, cooled it to 1400 K in 9 ps and then to 100 K, and relaxed it. r²SCAN in VASP at 420 eV (PAW, Γ point, dipole correction) then relaxed it for up to 12 steps, towards 0.12 eV/Å. Atoms tagged 0 stayed where the potentials put them, and those tagged 2 moved as one body. A threshold shift is the vacuum step of a blank, which is the same stack with a layer of HfO₂, less this stack's. The learned potential is poor for open 4f shells, so it melted Y in place of Gd, and only the DFT relaxation tells the two apart. There Gd is trivalent, with its 4f electrons held in the core, so their levels are left out of the gap. Our DFT code has no PAW file of Eu, Gd or Yb with 4f in the core, so VASP calculated these cells. The undoped ones are our DFT code's.", "check_against_measurements": "This method missed its check: for six elements, differences between mean shifts were 0.32 V off, where 0.25 was allowed and predicting no change gives 0.44. That supports a large change's direction, and not its size. The other quantities are unchecked. Measured with Gd alone, in other stacks: about −0.35 V from a cap of unknown dose, though +0.11 V without the gate's silicon overlayer (Caraveo-Frescas et al., Applied Physics Letters, 2012).", "limits": "There is no silicon channel, gate metal or fixed charge, and the layer was put at the interface by hand. The potentials have no explicit long-range electrostatics. PET-MAD's energies favour large dipoles more than r²SCAN's do, so it probably exaggerates differences between layers. The slab's free faces can set its gap. The melt's height is fixed by an assumed volume for each oxide, which the added thickness mostly repeats.", "note": "This is one small glass. Its step scatters from glass to glass by 0.6 to 1.2 V, depending on the layer, so only the mean of many is a prediction. A state's shares are of its weight inside VASP's PAW spheres, and another division would give other shares.", "zero_of_the_shifts": "The blank only adds HfO₂ to HfO₂, which should shift nothing, yet its vacuum step lies 0.26 ± 0.05 V from that of the stack with no layer, for an unknown cause. So the zero of these shifts is unsure by about that much, and those from the blank were mostly more negative than the measured ones. This layer's mean shift is negative from the blank and positive from the stack with no layer, so the calculation doesn't show which way it moves a threshold.", "threshold_shift_of_all_cells_V": {"mean": -0.164, "standard_error": 0.07, "cells": 128, "mean_from_the_stack_with_no_layer": 0.1}, "r2SCAN": {"vacuum_step_hafnia_less_silica_eV": -0.121, "slab_gap_eV": 4.119, "highest_filled_state_shares": {"O": 0.95, "Si": 0.0, "Hf": 0.05, "Gd": 0.0, "Ta": 0.0}, "lowest_empty_state_shares": {"O": 0.42, "Si": 0.23, "Hf": 0.04, "Gd": 0.05, "Ta": 0.26}, "threshold_shift_V": -1.523, "largest_force_left_eV_per_angstrom": 0.141, "dopants": {"Gd": {"effective_coordination_number": 5.58, "oxygen_bond_angstrom": 2.295, "share_of_its_oxygens_on_Si": 0.0, "share_of_its_oxygens_on_Hf": 0.58}, "Ta": {"effective_coordination_number": 4.46, "oxygen_bond_angstrom": 1.908, "share_of_its_oxygens_on_Si": 0.0, "share_of_its_oxygens_on_Hf": 0.47}}, "Si_O_Si_bridges": 48, "oxygens_on_one_Si": 0, "O_O_bonds": 0}, "structure_from_the_learned_potentials": {"cell_angstrom": [10.5, 10.5, 29.0], "elements": "O Si Si O O Si Si O O Si O O Si O O O O O Si O O O O O O O O O Si O O Si O O O Si Si O O O Si O O O Si O O Si O O Si Si Si O Si O O O O Si O O Si Si Si O Si Si O O O O O O Hf O Hf Hf O O O O Hf Hf O Hf O O O O O O Hf Hf O O Hf Hf O O Hf O O Hf Hf O O O O Hf Hf O O Hf O O Hf O O O O O Hf O O Hf O Hf O Hf O O O O Hf O O O Hf O O O O Hf O O O Gd O O O Ta Gd O O O Ta O O Ta O Gd O Ta O Gd O O", "tags": "011101000001011010001111010101010000000011110111101000111001010111011001112211222121221112221211221122122221111211211122121212111222221211221121111111111111111111111111", "positions_angstrom": [[0.079, 10.281, 7.365], [7.448, 2.747, 11.241], [6.979, 5.536, 10.456], [1.192, 3.577, 9.508], [1.404, 2.57, 7.161], [6.451, 3.209, 8.731], [5.028, 10.358, 6.729], [2.867, 2.865, 5.051], [10.083, 4.404, 7.384], [9.795, 4.608, 5.773], [2.537, 8.238, 8.133], [7.573, 2.474, 9.652], [1.362, 2.436, 5.539], [8.938, 8.58, 11.376], [4.462, 0.377, 10.656], [9.0, 10.304, 5.205], [7.787, 6.844, 9.941], [5.268, 10.115, 8.308], [1.043, 3.939, 7.961], [8.203, 4.44, 5.422], [8.629, 9.145, 8.823], [5.683, 6.136, 11.223], [0.619, 2.331, 11.661], [0.631, 8.912, 9.869], [4.459, 1.349, 6.425], [0.132, 10.339, 12.008], [0.972, 0.906, 5.149], [4.455, 8.199, 9.977], [0.024, 10.211, 5.727], [1.466, 4.796, 11.796], [4.045, 9.175, 6.196], [4.608, 2.006, 10.699], [6.815, 3.069, 7.205], [0.403, 8.743, 5.206], [2.076, 5.134, 7.566], [9.358, 0.05, 8.417], [3.682, 5.298, 7.788], [0.218, 3.483, 5.012], [10.279, 6.094, 5.323], [7.656, 1.917, 5.086], [4.328, 6.677, 10.519], [0.745, 7.539, 12.12], [7.681, 4.378, 11.416], [3.21, 2.747, 11.126], [0.621, 7.326, 5.946], [3.933, 5.586, 9.369], [2.625, 1.401, 14.516], [5.17, 9.644, 9.848], [6.643, 9.342, 10.473], [2.228, 7.192, 5.735], [0.029, 8.82, 11.404], [4.264, 2.882, 5.897], [7.805, 0.562, 5.951], [8.265, 0.832, 7.496], [10.047, 1.19, 11.302], [5.044, 2.55, 9.23], [6.522, 4.783, 9.1], [6.435, 10.212, 5.946], [4.238, 3.925, 7.154], [1.62, 6.365, 11.381], [4.31, 6.599, 7.034], [1.249, 6.478, 9.794], [3.308, 7.849, 6.744], [1.687, 3.368, 11.028], [1.133, 7.775, 8.806], [9.822, 0.903, 9.72], [7.058, 3.302, 5.634], [7.956, 8.454, 10.117], [3.175, 6.712, 11.637], [5.545, 3.432, 5.017], [0.199, 7.421, 7.53], [8.561, 1.72, 11.926], [7.078, 7.2, 20.158], [1.984, 5.769, 17.994], [4.309, 3.76, 22.462], [0.427, 3.763, 23.936], [6.012, 9.028, 19.888], [3.283, 7.322, 18.513], [5.724, 5.515, 21.979], [3.195, 5.51, 22.174], [2.869, 0.259, 23.985], [6.258, 2.156, 14.637], [6.972, 2.009, 23.562], [0.832, 5.48, 19.888], [8.446, 5.511, 22.174], [6.973, 9.009, 23.562], [4.13, 3.016, 16.177], [0.84, 7.44, 15.171], [4.32, 7.182, 16.655], [8.118, 7.259, 23.986], [5.678, 3.763, 23.934], [5.722, 2.013, 21.977], [2.952, 3.657, 17.753], [1.724, 9.008, 23.564], [4.631, 9.075, 18.452], [9.841, 3.688, 20.285], [1.723, 5.509, 23.565], [4.31, 7.261, 22.463], [7.032, 0.493, 19.505], [6.717, 7.342, 15.789], [1.723, 2.01, 23.562], [0.428, 0.263, 23.936], [4.253, 2.131, 18.612], [9.561, 3.76, 22.462], [9.56, 7.262, 22.462], [0.427, 7.265, 23.938], [0.473, 2.014, 21.979], [4.6, 5.199, 18.191], [7.658, 10.457, 16.356], [8.571, 7.306, 18.719], [5.842, 5.448, 19.862], [3.196, 9.009, 22.174], [1.862, 0.305, 20.106], [8.657, 3.784, 18.516], [8.119, 0.259, 23.985], [9.651, 1.98, 18.247], [8.512, 0.151, 18.154], [4.66, 3.843, 20.459], [2.868, 7.257, 23.987], [3.195, 2.012, 22.173], [7.23, 8.821, 18.25], [8.445, 9.011, 22.174], [3.296, 0.274, 18.627], [2.869, 3.759, 23.988], [1.822, 3.704, 19.594], [9.559, 0.261, 22.461], [4.616, 0.252, 20.348], [5.741, 2.126, 19.889], [9.735, 9.054, 18.503], [4.308, 0.261, 22.461], [5.677, 0.264, 23.935], [0.474, 5.515, 21.98], [8.446, 2.011, 22.172], [5.677, 7.264, 23.938], [0.723, 9.041, 19.884], [0.474, 9.014, 21.978], [1.854, 7.225, 20.096], [5.466, 10.304, 14.523], [6.974, 5.509, 23.564], [5.724, 9.013, 21.979], [4.547, 7.187, 20.194], [7.103, 3.735, 19.813], [8.119, 3.759, 23.987], [0.62, 1.933, 19.773], [1.842, 1.684, 17.895], [5.908, 2.354, 11.682], [1.475, 3.793, 16.331], [5.694, 9.17, 16.418], [9.0, 4.25, 16.435], [2.114, 8.986, 18.298], [9.214, 7.316, 16.695], [4.346, 1.422, 15.183], [7.607, 0.321, 14.183], [0.051, 10.282, 16.258], [8.968, 9.084, 14.116], [8.967, 2.054, 14.899], [7.572, 3.114, 15.698], [7.142, 5.726, 18.066], [9.836, 7.288, 20.345], [5.862, 5.97, 16.583], [6.395, 4.655, 15.369], [0.327, 5.659, 16.421], [9.834, 5.523, 18.505], [9.997, 8.63, 15.569], [7.216, 2.58, 17.442], [0.797, 1.771, 15.813], [4.077, 0.296, 16.659], [9.832, 0.304, 20.311]]}, "structure_after_r2SCAN": {"cell_angstrom": [10.5, 10.5, 29.0], "elements": "O Si Si O O Si Si O O Si O O Si O O O O O Si O O O O O O O O O Si O O Si O O O Si Si O O O Si O O O Si O O Si O O Si Si Si O Si O O O O Si O O Si Si Si O Si Si O O O O O O Hf O Hf Hf O O O O Hf Hf O Hf O O O O O O Hf Hf O O Hf Hf O O Hf O O Hf Hf O O O O Hf Hf O O Hf O O Hf O O O O O Hf O O Hf O Hf O Hf O O O O Hf O O O Hf O O O O Hf O O O Gd O O O Ta Gd O O O Ta O O Ta O Gd O Ta O Gd O O", "tags": "011101000001011010001111010101010000000011110111101000111001010111011001112211222121221112221211221122122221111211211122121212111222221211221121111111111111111111111111", "positions_angstrom": [[0.079, 10.281, 7.365], [7.48, 2.749, 11.279], [7.027, 5.539, 10.474], [1.219, 3.589, 9.502], [1.404, 2.57, 7.161], [6.491, 3.214, 8.746], [5.028, 10.358, 6.729], [2.867, 2.865, 5.051], [10.083, 4.404, 7.384], [9.795, 4.608, 5.773], [2.537, 8.238, 8.133], [7.6, 2.473, 9.679], [1.362, 2.436, 5.539], [8.932, 8.642, 11.44], [4.489, 0.382, 10.657], [9.0, 10.304, 5.205], [7.865, 6.844, 9.994], [5.268, 10.115, 8.308], [1.043, 3.939, 7.961], [8.203, 4.44, 5.422], [8.656, 9.146, 8.849], [5.711, 6.139, 11.202], [0.677, 2.335, 11.622], [0.62, 8.891, 9.907], [4.459, 1.349, 6.425], [0.15, 10.378, 11.993], [0.972, 0.906, 5.149], [4.471, 8.197, 9.96], [0.024, 10.211, 5.727], [1.506, 4.796, 11.795], [4.045, 9.175, 6.196], [4.647, 2.01, 10.716], [6.815, 3.069, 7.205], [0.403, 8.743, 5.206], [2.076, 5.134, 7.566], [9.358, 0.05, 8.417], [3.682, 5.298, 7.788], [0.218, 3.483, 5.012], [10.279, 6.094, 5.323], [7.656, 1.917, 5.086], [4.353, 6.678, 10.511], [0.762, 7.516, 12.122], [7.717, 4.38, 11.431], [3.251, 2.763, 11.115], [0.621, 7.326, 5.946], [3.951, 5.58, 9.364], [3.537, 1.472, 14.664], [5.184, 9.643, 9.85], [6.657, 9.33, 10.451], [2.228, 7.192, 5.735], [0.038, 8.82, 11.472], [4.264, 2.882, 5.897], [7.805, 0.562, 5.951], [8.265, 0.832, 7.496], [10.089, 1.223, 11.265], [5.084, 2.558, 9.242], [6.588, 4.792, 9.102], [6.435, 10.212, 5.946], [4.238, 3.925, 7.154], [1.646, 6.365, 11.377], [4.31, 6.599, 7.034], [1.267, 6.47, 9.788], [3.308, 7.849, 6.744], [1.737, 3.382, 11.016], [1.13, 7.778, 8.821], [9.85, 0.925, 9.69], [7.058, 3.302, 5.634], [7.986, 8.459, 10.153], [3.198, 6.721, 11.622], [5.545, 3.432, 5.017], [0.199, 7.421, 7.53], [8.635, 1.75, 11.927], [8.041, 7.181, 20.298], [2.93, 5.762, 18.182], [5.292, 3.749, 22.603], [1.41, 3.752, 24.077], [6.955, 9.006, 20.047], [4.221, 7.322, 18.704], [6.707, 5.504, 22.12], [4.177, 5.499, 22.315], [3.852, 0.248, 24.126], [7.149, 2.15, 14.77], [7.955, 1.998, 23.703], [1.774, 5.476, 20.034], [9.429, 5.5, 22.315], [7.956, 8.998, 23.704], [5.091, 3.019, 16.379], [1.666, 7.344, 15.155], [5.239, 7.161, 16.847], [9.101, 7.248, 24.127], [6.66, 3.752, 24.075], [6.704, 2.002, 22.118], [3.914, 3.634, 17.961], [2.706, 8.997, 23.705], [5.558, 9.068, 18.632], [10.785, 3.655, 20.416], [2.706, 5.498, 23.706], [5.293, 7.25, 22.604], [7.97, 0.481, 19.664], [7.634, 7.305, 15.942], [2.706, 1.998, 23.703], [1.41, 0.252, 24.077], [5.186, 2.102, 18.795], [10.543, 3.749, 22.603], [10.542, 7.251, 22.604], [1.41, 7.254, 24.079], [1.455, 2.003, 22.12], [5.554, 5.166, 18.359], [8.646, 10.41, 16.492], [9.522, 7.29, 18.864], [6.805, 5.427, 20.016], [4.178, 8.998, 22.315], [2.808, 0.284, 20.276], [9.616, 3.736, 18.66], [9.102, 0.248, 24.126], [10.601, 1.925, 18.383], [9.437, 0.112, 18.333], [5.632, 3.83, 20.605], [3.851, 7.246, 24.128], [4.178, 2.001, 22.314], [8.178, 8.816, 18.42], [9.428, 9.0, 22.315], [4.234, 0.259, 18.812], [3.852, 3.748, 24.129], [2.756, 3.691, 19.763], [10.542, 0.25, 22.602], [5.577, 0.238, 20.506], [6.69, 2.112, 20.051], [10.683, 9.044, 18.646], [5.291, 0.25, 22.602], [6.66, 0.254, 24.076], [1.457, 5.504, 22.121], [9.428, 2.0, 22.313], [6.659, 7.252, 24.079], [1.668, 9.027, 20.035], [1.456, 9.002, 22.119], [2.812, 7.214, 20.263], [6.346, 10.301, 14.686], [7.957, 5.498, 23.705], [6.707, 9.002, 22.12], [5.519, 7.174, 20.343], [8.048, 3.71, 19.919], [9.102, 3.748, 24.128], [1.573, 1.909, 19.931], [2.771, 1.659, 18.095], [5.935, 2.365, 11.704], [2.465, 3.764, 16.539], [6.595, 9.136, 16.581], [9.969, 4.165, 16.59], [3.053, 8.972, 18.472], [10.137, 7.287, 16.851], [5.252, 1.43, 15.356], [8.5, 0.266, 14.294], [1.044, 10.17, 16.246], [9.806, 8.957, 14.156], [9.864, 2.027, 14.948], [8.502, 3.071, 15.832], [8.082, 5.716, 18.21], [10.805, 7.273, 20.479], [6.788, 5.923, 16.746], [7.373, 4.637, 15.513], [1.289, 5.611, 16.55], [10.764, 5.494, 18.66], [10.856, 8.551, 15.628], [8.159, 2.531, 17.581], [1.69, 1.754, 16.009], [4.949, 0.299, 16.829], [10.784, 0.285, 20.453]]}, "run_times": ["melt and quench of 2 cells with the learned potential PET-MAD, 64 runs (168 atoms): 2,312 to 5,656 s each on 4 vCPUs (AMD EPYC, Intel Xeon).", "r²SCAN relaxation in VASP, 128 runs (168 atoms): 1,260 to 5,704 s each on 16 vCPUs (AMD EPYC, Intel Xeon).", "HSE06 single point in VASP, 4 runs (168 atoms): 2,047 to 4,325 s each on 16 vCPUs (AMD EPYC)."]}